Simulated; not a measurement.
{"film": "amorphous In–Zn oxide (In:Zn = 1:3)", "defect": "two H in an oxygen vacancy", "method": "Plane-wave PAW DFT in VASP 6.6.1, with the potentials In_d, Ga_d_GW, Zn, O and H, at 450 eV, in a periodic amorphous cell of about 72 metal atoms, made self-consistent at the one k-point (¼, ¼, ¼). Each run begins with a rough one in PBEsol, which in a charged cell gives a BRMIX warning, as it starts from neutral atoms. Every run is a single point at a structure that r²SCAN relaxed in our DFT code, in a cell that a learned potential had quenched. A defect's structure is a minimum from a search about one site. It needn't be the lowest there, nor its charge the stable one. The cell has one defect for about 100 O, and a uniform background cancels any charge. Its O are matched to the perfect film's by the least movement, which also names any vacant site, and a distance from the defect is from the nearest of that site and its H. r²SCAN and LAK are meta-GGAs, and HSE06 is a screened hybrid. A hyperfine coupling, as ESR or ENDOR sees it, is between the cell's one unpaired electron and a nucleus, with the atoms at rest, scalar relativity and no spin–orbit coupling. It has an isotropic (Fermi contact) part and a dipolar one, and its principal values include both. The core's polarisation is included for O, and left out for the metals. The nuclear g-factors are 5.586 for ¹H, −0.758 for ¹⁷O, 1.231 for ¹¹⁵In, 1.344 for ⁶⁹Ga and 0.350 for ⁶⁷Zn, from PySCF's table. An atom's spin is that within its own sphere, so the atoms' spins add up to less than one, and H's small sphere holds only about 37% of a neutral H atom's. The spread is the share of the atoms over which the spin lies, by the participation ratio of their spins' sizes. The pattern's standard deviation is that in field of all the ESR lines together, resolved splittings included, from the couplings of all the cell's In, Ga and H, taken as those isotopes, over all directions, at a g of 2 and in a much greater field. It isn't one line's width, and where one nucleus gives most of it, ESR may see separate lines. In, Ga and Zn count as bonded to O within 2.65, 2.35 and 2.5 Å, and to H within 2.45, 2.2 and 2.25, and H to O within 1.3.", "film's_making": "The film is modelled by 7 cubic, periodic and stoichiometric cells of 153 atoms, with no surface and no hydrogen of their own. A learned potential cooled each from a melt, at 30 K/ps from 1,900 to 700 K, at no pressure. Most compositions were cooled more slowly, but those like this one then tend to crystallise. 3 more of this film's cells were dropped for beginning to crystallise. r²SCAN relaxed the cells to zero pressure, though a cube keeps a shear stress of about 1 GPa, and aged them: it put a vacancy (neutral, and +2) or a proton at each O, or a hydride beside each metal atom, relaxed, undid that and relaxed again, and kept any form that was over 0.04 eV lower with no O–O or metal–metal bond. A wider search can still find lower ones. A sputtered or ALD film isn't made so, and its structure may differ.", "known_errors": "Such a form is almost never the stable one, and many sites have none. Of about 2,100, 99% lay over the mean of the two neighbouring charges in HSE06, and a neutral H atom by 1.7 to 3.2 eV. In eight small radicals in r²SCAN, each element's largest principal values were on average within 3% of those of PySCF with all electrons. In another, whose spin lies in a p orbital of O, r²SCAN's isotropic part there was 50% too large, and HSE06's 4%. At a Zn with spin in its d shell, the core's term that is left out can exceed the isotropic coupling. In six defects' cells in r²SCAN, four k-points moved the largest isotropic coupling by at most 3%, though in three the gap closed, so a larger cell, which wasn't tried, might not hold the electron so. LAK's and HSE06's values are at r²SCAN's structure, and would differ at their own. No second code has repeated a film.", "lab_check": "Against the largest principal values at ten nuclei, of interstitial Zn in ZnSe, H in CaF₂, muonium in MgO and the radicals ZnH, GaO and InO, HSE06's median miss was 5%, with eight within 30%, which passes our bars of 15% and three quarters. r²SCAN's was 5%, and LAK's 6%. But the only Ga and In among them, in GaO and InO, were 46 and 68% too small in HSE06, 30 and 44% in r²SCAN, and 10 and 12% in LAK. We found no measured coupling of a vacancy, or in a film.", "series": "Hyperfine couplings: pairs of H in oxygen vacancies in amorphous In–Zn oxide (In:Zn = 1:3)", "cell": {"name": "cell 3, site 77", "atoms_with_no_defect": "In18 Zn54 O81", "side_Å": 12.39, "film's_density_g/cm³": 6.03}, "charge": "+1", "hydrogen_is": "two H on metals", "metals_about_the_vacant_site_in_the_perfect_film": "In2Zn2", "about_this_form": ["This form is a minimum in r²SCAN, but not in HSE06. Relaxing it in HSE06 in our DFT code led to another structure, with a move of 1.4 Å and a formation energy about 0.5 eV lower. All values here, HSE06's included, are at r²SCAN's structure."], "electrons": "one fewer than O²⁻, OH⁻, H⁻ and H₂ need, as with a neutral H atom or a hole on O", "energy_over_the_mean_of_the_two_neighbouring_charges'_forms_in_HSE06_in_dft,_which_is_positive_if_this_form_is_never_the_stable_one_eV": 2.08, "spin's_spread": {"r²SCAN": 0.081, "LAK": 0.083, "HSE06": 0.061}, "atom_with_the_most_spin_in_its_sphere": {"r²SCAN": "H 152", "LAK": "O 73", "HSE06": "H 152"}, "nuclei,_which_are_any_H_and_the_atoms_with_the_most_spin_or_contact_density": [{"nucleus": "¹H of atom 152", "neighbours_(and_how_many_O_each_metal_has)": "Zn at 1.70 Å (3 O), In at 2.03 Å (5 O); nearest O at 2.49 and 2.59 Å; H at 1.84 Å", "spin_in_s,_p_and_d": {"r²SCAN": "0.134 0.001 0.000", "LAK": "0.130 0.001 0.000", "HSE06": "0.174 0.001 0.000"}, "isotropic_coupling_MHz": {"HSE06": 663}, "principal_values_MHz": {"HSE06": [659, 664, 667]}}, {"nucleus": "¹H of atom 153", "neighbours_(and_how_many_O_each_metal_has)": "Zn at 1.61 Å (3 O), Zn at 1.76 Å (4 O); nearest O at 2.67 and 2.73 Å; H at 1.84 Å", "spin_in_s,_p_and_d": {"r²SCAN": "0.043 0.001 0.000", "LAK": "0.044 0.001 0.000", "HSE06": "0.045 0.001 0.000"}, "isotropic_coupling_MHz": {"HSE06": 174}, "principal_values_MHz": {"HSE06": [171, 171, 179]}}, {"nucleus": "¹⁷O of atom 73", "neighbours_(and_how_many_O_each_metal_has)": "Zn at 1.91 Å (3 O), Zn at 1.97 Å (4 O), Zn at 1.99 Å (4 O), In at 2.42 Å (6 O)", "from_the_defect_Å": 2.49, "in_the_perfect_film": "Zn at 1.93 Å (4 O), Zn at 1.96 Å (4 O), Zn at 2.00 Å (4 O), In at 2.26 Å (6 O)", "moved_from_there_Å": 0.2, "spin_in_s,_p_and_d": {"r²SCAN": "0.004 0.128 0.000", "LAK": "0.004 0.133 0.000", "HSE06": "0.004 0.146 0.000"}, "isotropic_coupling_MHz": {"HSE06": -22.9}, "principal_values_MHz": {"HSE06": [4.7, 4.9, -78.4]}}, {"nucleus": "⁶⁷Zn of atom 39", "neighbours": "O at 1.90, 1.91 and 1.99 Å; H at 1.70 Å; nearest metal Zn at 2.78 Å", "from_the_defect_Å": 1.7, "in_the_perfect_film": "O at 1.92, 1.96, 2.04 and 2.15 Å; nearest metal Zn at 2.83 Å", "moved_from_there_Å": 0.2, "spin_in_s,_p_and_d": {"r²SCAN": "-0.012 0.011 0.077", "LAK": "-0.013 0.009 0.080", "HSE06": "-0.016 0.014 0.073"}, "isotropic_coupling_MHz": {"HSE06": -73.6}, "principal_values_MHz": {"HSE06": [-60.3, -69.5, -90.9]}}, {"nucleus": "¹⁷O of atom 141", "neighbours_(and_how_many_O_each_metal_has)": "Zn at 1.90 Å (3 O), Zn at 2.08 Å (4 O), Zn at 2.14 Å (4 O), In at 2.21 Å (5 O)", "from_the_defect_Å": 2.59, "in_the_perfect_film": "Zn at 1.92 Å (4 O), Zn at 2.04 Å (4 O), Zn at 2.06 Å (5 O), In at 2.20 Å (5 O)", "moved_from_there_Å": 0.04, "spin_in_s,_p_and_d": {"r²SCAN": "0.001 0.069 0.000", "LAK": "0.002 0.071 0.000", "HSE06": "0.001 0.068 0.000"}, "isotropic_coupling_MHz": {"HSE06": -4.4}, "principal_values_MHz": {"HSE06": [8.4, 8.9, -30.6]}}, {"nucleus": "⁶⁷Zn of atom 52", "neighbours": "O at 1.92, 1.93 and 2.03 Å; H at 1.61 Å; nearest metal Zn at 2.64 Å", "from_the_defect_Å": 1.61, "in_the_perfect_film": "O at 1.92, 1.93, 1.95 and 1.99 Å; nearest metal Zn at 2.63 Å", "moved_from_there_Å": 0.09, "spin_in_s,_p_and_d": {"r²SCAN": "0.005 0.012 0.011", "LAK": "0.006 0.012 0.011", "HSE06": "0.006 0.012 0.008"}, "isotropic_coupling_MHz": {"HSE06": 25.0}, "principal_values_MHz": {"HSE06": [21.2, 22.7, 31.2]}}, {"nucleus": "¹¹⁵In of atom 0", "neighbours": "O at 2.09, 2.10, 2.16, 2.17 and 2.18 Å; H at 2.03 Å; nearest metal Zn at 2.99 Å", "from_the_defect_Å": 2.03, "in_the_perfect_film": "O at 2.08, 2.09, 2.12, 2.19, 2.23 and 2.43 Å; nearest metal Zn at 2.96 Å", "moved_from_there_Å": 0.23, "spin_in_s,_p_and_d": {"r²SCAN": "-0.003 0.008 0.017", "LAK": "-0.003 0.008 0.016", "HSE06": "-0.005 0.009 0.019"}, "isotropic_coupling_MHz": {"HSE06": -143}, "principal_values_MHz": {"HSE06": [-97, -164, -168]}}, {"nucleus": "⁶⁷Zn of atom 25", "neighbours": "O at 1.89, 1.99, 2.06 and 2.09 Å; nearest metal In at 2.99 Å", "from_the_defect_Å": 3.25, "in_the_perfect_film": "O at 1.88, 2.00, 2.01 and 2.10 Å; nearest metal Zn at 2.85 Å", "moved_from_there_Å": 0.16, "spin_in_s,_p_and_d": {"r²SCAN": "-0.001 -0.002 0.004", "LAK": "-0.002 -0.002 0.004", "HSE06": "-0.001 -0.002 0.002"}, "isotropic_coupling_MHz": {"HSE06": -5.8}, "principal_values_MHz": {"HSE06": [-5.4, -5.8, -6.3]}}], "ESR_pattern's_standard_deviation_mT": {"whole": {"r²SCAN": 14.2, "LAK": 12.9, "HSE06": 19.7}, "without_the_nucleus_that_adds_most": {"r²SCAN": 10.3, "LAK": 9.2, "HSE06": 12.8}}, "run_times": ["r²SCAN single point with spin, and hyperfine couplings, in VASP (154 atoms): 979 s on 16 vCPUs (Intel Xeon).", "LAK single point with spin, and hyperfine couplings, in VASP (154 atoms): 1,852 s on 16 vCPUs (Intel Xeon).", "HSE06 single point with spin, and hyperfine couplings, in VASP (154 atoms): 1,677 s on 32 vCPUs (Intel Xeon)."]}